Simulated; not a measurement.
{"formula": "C24H24CoN6O4", "space_group": "P-1", "property": "magnetic ground state among collinear orders", "method": {"name": "r²SCAN+rVV10", "program": "dft", "known_error": "On insulators without a U in our tests, it told rightly whether a magnet has a net moment or is an antiferromagnet in 124 of 135, missed measured ordered moments by 0.4 μB on average, and gave an order to 9 of 22 that really have none. Its competing phases and elements may have used any of our builds. Put on one zero, their energies agreed within 0.13 meV per atom in nine of ten, but about one magnetic run in fifty ended in another state."}, "notes": ["The moments are spins alone, and a site's is that within a sphere whose radius is about 0.4 of its atom's shortest bond.", "A label such as O1 counts that element's sites, in the structure's order.", "Without a U, the gap in r²SCAN+rVV10 of a compound with moments on an open d shell can be several times too narrow."], "caution": "Some of these results are doubtful; see the notes after them.", "structure": {"cell": {"a": 5.002, "b": 9.196, "c": 11.423, "alpha": 92.64, "beta": 87.97, "gamma": 77.3}, "sites": [["N", "2i", 0.1003, 0.9205, 0.166], ["N", "2i", 0.1034, 0.8025, 0.3269], ["N", "2i", 0.3098, 0.8759, 0.3356], ["H", "2i", 0.0202, 0.5708, 0.6707], ["H", "2i", 0.0728, 0.2121, 0.508], ["H", "2i", 0.1182, 0.345, 0.6151], ["H", "2i", 0.1914, 0.2143, 0.8004], ["H", "2i", 0.132, 0.407, 0.9034], ["H", "2i", 0.2772, 0.31, 0.2651], ["H", "2i", 0.1958, 0.6623, 0.87], ["H", "2i", 0.3006, 0.7971, 0.7092], ["H", "2i", 0.1983, 0.4985, 0.2327], ["H", "2i", 0.1769, 0.8718, 0.5769], ["H", "2i", 0.4406, 0.0136, 0.2111], ["H", "2i", 0.4794, 0.1453, 0.3936], ["Co", "1a", 0, 0, 0], ["C", "2i", 0.0197, 0.1698, 0.7741], ["C", "2i", 0.0325, 0.7121, 0.4204], ["C", "2i", 0.1949, 0.4221, 0.303], ["C", "2i", 0.2787, 0.6036, 0.4615], ["C", "2i", 0.2964, 0.4472, 0.9437], ["C", "2i", 0.2997, 0.9457, 0.2367], ["C", "2i", 0.3295, 0.5902, 0.926], ["C", "2i", 0.3545, 0.4607, 0.4048], ["C", "2i", 0.3493, 0.7993, 0.6152], ["C", "2i", 0.4264, 0.2029, 0.0408], ["C", "2i", 0.4232, 0.6448, 0.5562], ["C", "2i", 0.4663, 0.3557, 0.0176], ["O", "2i", 0.1927, 0.1777, 0.0241], ["O", "2i", 0.3739, 0.8883, 0.9199]], "relaxed_in": "r²SCAN+rVV10", "starting_structure": "a measured one from the Crystallography Open Database"}, "values": {"magnetic_order": "ferromagnetic", "kind_of_order_is_decided_in_this_method": false, "net_moment_μB_per_formula_unit": 3.0, "magnetisation_T": 0.068, "site_moments_μB": {"Co": 2.6, "O1": 0.04}, "list_of_orders": [{"order": "spins opposed in none of the Co–Co pairs at 5.00 Å, none at 9.20 Å and all at 11.42 Å", "energy_meV_per_magnetic_atom": 0.0}, {"order": "parallel spins", "energy_meV_per_magnetic_atom": 0}, {"order": "spins opposed in none of the Co–Co pairs at 5.00 Å, all at 9.20 Å and none at 11.42 Å", "energy_meV_per_magnetic_atom": 0.1}, {"order": "spins opposed in none of the Co–Co pairs at 5.00 Å, all at 9.20 Å and all at 11.42 Å", "energy_meV_per_magnetic_atom": 0.1}, {"order": "spins opposed in all of the Co–Co pairs at 5.00 Å, none at 9.20 Å and none at 11.42 Å", "energy_meV_per_magnetic_atom": 4.9}]}, "ground_state": {"method": "r²SCAN+rVV10", "program": "dft", "energy_above_hull_meV_per_atom": 187}, "notes_on_the_results": {"notes": ["By their coarse meshes of k-points, the list's energies can be several meV off.", "Its volume ends 5% smaller than in the measured structure from which it began.", "The magnetic order is undecided, since the lowest states are too close to rank with confidence. One of them has opposed spins and no net moment, and the values are for another.", "This is the lowest state found from nine collinear starts. The list's distances and energies, per Co, are from rougher runs with fewer k-points, on the structure relaxed from parallel spins. With the full k-points, and relaxed only where that promised a gain, the best other state lies within 0.1 meV per Co of it. The list leaves out further states, from +4.9 up.", "Other spin states of Co were relaxed from the one that is given, of a net 3 μB per Co, with any net moment held. They kept its symmetry, so another distortion could lower them. The state of 1 μB lies 361 meV per Co higher."]}}